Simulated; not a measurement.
{"film": "W", "face": "W(110)", "precursor": "WOCl4", "co_reactants": ["CO"], "about": "A calculated cycle of thermal atomic layer deposition (ALD), in growth on one face of the film itself, so it says nothing of nucleation on another material. Its values are calculated, and use a measurement only where they say so. The precursor and the process may never have been tried, and volatility wasn't calculated. * marks an adsorbed species, (g) a gas and (s) a solid. Formulas show which atoms are joined, and no multiple bonds.", "caveat": "In rev-vdW-DF2's tests of this slab with Cl, CO and an adatom, a finer k-mesh than the energies' moved an energy of adsorption by up to 0.04 eV (2.1%), a wider cell (where the site was the same) by 0.010 eV (0.5%), and more held layers by 0.02 eV (0.8%), where the percentages are of those energies' mean size.", "series": ["Thermal ALD on W(110) with CO, in which the metal's precursor changes", "Thermal ALD on W(110) from WOCl4, in which the co-reactant changes", "Thermal ALD from WOCl4 and CO, in which the film or its face changes"], "conditions": "WOCl4 at 10 Pa for 2 s, then CO at 100 Pa for 10 s, each followed by 5 s in vacuum.", "method": {"slab": "The slab was cut from the crystal at rev-vdW-DF2's lattice (a = 3.172 Å), and is 6.7 Å thick, with its lowest 50% of atoms held.", "dft": "Plane-wave PAW DFT in our DFT code. Each adsorbed fragment and each step was calculated alone on a slab about 11 to 14 Å wide. Learned potentials proposed poses and paths, and rev-vdW-DF2 gave the structures and the adsorbates' harmonic vibrations. r²SCAN+rVV10, optB88-vdW and RPBE are single points on those. optB88-vdW is close kin to rev-vdW-DF2, so their agreement shows little. RPBE has no dispersion, and can leave a molecule unbound on those structures, which acts as a false barrier to its landing, so its kinetics means little for bulky precursors.", "network": "The steps were listed by rule: the loss of each ligand, the scissions of small fragments, chosen transfers of H and of ligands, and the ways to volatile products. A step outside that list may be faster. A metal complex or silane that any of our cycles doses is taken only in the pose in which it lands, even where a step makes it on the face. Some have a form that is lower by 0.2 to about 2 eV, so such a step can be far too slow. No step here joins C* to C2*, which can matter. ", "rates": "Harmonic transition-state theory, on the adsorbates' own modes less a saddle's lowest, with those under 50 cm⁻¹ raised to that, and ideal gases with their full entropy. There's no tunnelling, and equivalent paths count once. Diffusion and a molecule's landing in its adsorbed state are assumed to have no barrier. An atom joins or leaves a solid, with no barrier, as a bare adatom. On a flat face a lone one usually lies well above the solid, so the last ligand may leave more easily at a real step or island. A metal atom can also do so with one of the face's O, as at a kink, and in a further run with one halogen. Either can give etching, which may or may not be real. Where DFT's layers of a compound film's own elements, or of Al or Zn, gather into islands, atoms also pass straight between those and the solids, which can speed etching as well as growth, though a step's values are a lone adatom's. Other atoms first have to leave theirs.", "simulation": "Our own mean-field rate equations, with 15 sites a nm² and nothing fitted to measurements, ran from the clean face for up to 100 cycles. Residues can go on building up for thousands, so even a growth that isn't marked as still changing may later fall, or stop. By-products never return, one with a metal, Si or B but no C or H leaves no faster than its vapour pressure in that functional allows (where it isn't also a reactant, and the calculated solids and 100 Pa of O2 can make it up; RPBE's is often many powers of ten above the others', and can give false etching), and the face keeps its structure. In a cycle, residues stay on top and block the face, and a solid that their chemical potentials favour is only noted. The precursor was also run by itself, on the steps that all its cycles on this face share, and once more with its metal's carbides, nitrides, oxides and phosphides free to grow and one atomic layer of the film within reach. Any carbon of its own can also become graphite, with no barrier, in a third such run, and in no other. In those three its own O, and its N except on a nitride, are crowded as its other fragments are. No other solid has a surface of its own, so the model can miss the growth of an oxide that ends a real window. The cycles ended sooner only where they repeated exactly, or were very slow to integrate. Any others are marked as still changing if their deposit varied by over 5% plus 0.005 atoms a nm² in the last 30, unless they swing. A swing's mean can depend on the time steps. Bare foreign adatoms that are under 1e-20 a site name no solid, unless the face also holds islands of them, or bare carbon chains.", "crowding": "A fragment's binding weakens as in DFT's layers of it, or of one with the same two or more atoms other than H, and steeply beyond the densest, which a small cell can make too sharp for a large ligand. Any other, and NH3, is raised by the layer's spreading pressure times its van der Waals footprint, and if it's volatile by at most its binding. Any attraction in DFT's layers is left out, unless single atoms gather into islands. A gas with a calculated vapour pressure counts as volatile above 1e-4 Pa, a sharp switch that can itself start or stop the growth. Only this cycle's own layers lend their curves, so another cycle on this face may crowd the same fragment differently. A molecule that may lie on top of the layer takes almost no room, so one that evaporates slowly can pile up past a layer. A metal complex's saddle is raised as its reactants are, and any other by the mean of its two sides. There are no hydrogen bonds between unlike species, so NH3 and H2O are hindered too much. In 5678 of our rev-vdW-DF2 calculations of a fragment or a saddle in a layer of another, made after this rule was chosen, the mean rise was 0.52 eV, and 0.80 eV by this rule, whose mean error was 0.50 eV (77% of the rises' mean size). 40% of those layers were of O, CO, Cl or F, and 75% on pure metals. A full layer can jam, since a step's products need their whole size in it, which can give a false lack of growth. Growth can be very sensitive to those sizes: making one residue 7% smaller cut one cycle's a hundredfold, and giving fragments that differ only in H their own sizes, in place of one, moved some onsets by over 200 K, in several functionals alike. The model also assumes that H crowds only H, that bare metal atoms crowd only each other, that a co-reactant's own O, N, halogen, Si, B, Al or Zn species crowd only each other (but for O beside a halide or oxide precursor), and that all the rest crowd each other. In DFT's layers those groups do crowd each other. The assumption stands in for a real layer's defects and for reactions on top of it, so the groups' amounts can add up to more than a real face holds. One further run has a single group."}, "checks_against_measurements": ["This model missed our pass mark against published processes (70% of each outcome right, and temperatures within 50 K, better than guessing their median and 75% in order). So did an earlier version, whose cases guided its changes. It ran at its own doses, on flat faces, and is fitted to no case, but wasn't built blind to any. Growth counted, self-limited or not, at any temperature that the paper tried, unless one foreign solid stayed favoured. The figures are rev-vdW-DF2's. Its new cases are too few for a pass. Of 6 processes that grew the metal, it grew it in 3, but all of those are just old cases with one more dose. In 6 that grew an oxide or a nitride, it grew no metal, but nothing else either. For 7 precursors, its temperatures of decomposition were a mean 219 K from the published ones (42% of the absolute temperature; +162 K with its sign), or 120 K (23%; +40 K) if their carbon can become graphite, against 85 K for guessing their median. Many of the published ones are only upper bounds, and one is disputed. On the old cases, which are no test of the changes, it grew the metal in 19 of the 24 that did (RPBE in 4, and rev-vdW-DF2 in 2 if every adsorbate crowds every other), and wrongly in 3 of the 11 that didn't. It was off by 78 K (16%; +58 K) in 18 lowest reported temperatures of growth, against 47 K for guessing, and by 267 K (50%; +255 K) in 8 of decomposition, or 126 K (24%; +37 K) with graphite, against 86 K. Temperatures outside 50 to 650 °C count as those ends, and without graphite 9 of the 15 precursors didn't decompose below 650 °C. Most of the processes that grew the metal burn the ligands of Ru, Rh or Ir, and none confirms the model's growth from a chloride, or of a silicide or an aluminide.", "The model also missed our pass mark on published processes for Co, Cu, Ni, Pt, W and four nitrides, with no silicide or aluminide among them. They were listed beforehand, but the model was then changed after runs on closely related cycles, and a few weren't calculated. In rev-vdW-DF2 it grew the metal in 13 of 15 that did (7 if every adsorbate crowds every other, and 4 in RPBE), though two of those were only a Cu precursor's own decomposition. The count stayed at 13 until more of nitrogen's steps were added, which made it 14, but that came after these results had been seen, so the gain is no test. It grew the metal in just 2 of 12 more that had been set aside as poorer tests. It grew a conducting nitride in 2 of 10 that did, and only from 450 °C. Of 28 that gave an oxide, another nitride or nothing, it wrongly grew the conductor in 11 (4 with that crowding), and nothing in 14. With O₂ or O₃ as the only co-reactant, all 12 processes of Co, Cu, Ni and W really gave oxides, but it gave the metal in 7. It was off by a mean 122 K (23% of the absolute temperature; +89 K with its sign) in 11 lowest reported temperatures of growth, most of all on the nitrides, against 79 K for guessing their median. In 11 temperatures of decomposition, many only bounds and none on Cu or Ni, it was off by 264 K (51%; +264 K), or 135 K (26%; +84 K) with graphite, against 66 K. Those figures count as 650 °C the 2 that didn't grow below that, and the 7 that didn't decompose (1 with graphite).", "Against the tabulated enthalpies of 26 whole reactions of 12 precursors (halides, carbonyls and RuO₄), for each molecule of precursor, the mean absolute error was 1.57 eV (47% of the mean size) in rev-vdW-DF2, 1.59 (47%) in r²SCAN+rVV10, 1.94 (57%) in optB88-vdW and 1.76 (52%) in RPBE. Every one was too far uphill in every method, so the methods' spread doesn't show this error. VASP repeated three of them in all but RPBE, and was a further 0.05 to 0.36 eV uphill (2% to 13% of the error). In rev-vdW-DF2, 93 differences between them of over 0.3 eV (5.1 on average) were 15% off, and 95% had the right sign. So rev-vdW-DF2 missed our pass mark (0.5 eV and 15%). For 3 that burn two precursors' ligands, the mean absolute error was 5.53 eV (8.9% of the mean size) in rev-vdW-DF2, 4.46 (7.1%) in r²SCAN+rVV10, 5.67 (9.1%) in optB88-vdW and 4.88 (7.8%) in RPBE. So rev-vdW-DF2 missed our pass mark (the same).", "Against 15 barriers of small molecules on Ru, Rh, Ir and NiAl, derived from measurements (three are those of functionals that match molecular beams, one of them RPBE), the mean absolute error was 0.41 eV (46% of the mean size) in rev-vdW-DF2, 0.50 (55%) in r²SCAN+rVV10, 0.35 (39%) in optB88-vdW and 0.16 (18%) in RPBE. On average rev-vdW-DF2 put the 7 from the gas 0.56 eV (77%) too low, the 5 splittings on the surface 0.29 eV (31%) too low and the 3 recombinations 0.28 eV (22%) too high. In rev-vdW-DF2, 29 differences between them of over 0.2 eV (0.87 on average) were 58% off, and 86% had the right sign. So rev-vdW-DF2 missed our pass mark (0.2 eV and 25%, with differences under 50% off and 85% right in sign). RPBE met it. Trends between faces are barely tested. No measured case had a halogen, a precursor or a large ligand, or was on Mo or a silicide.", "Against 9 binding energies of H, O and small molecules on Ru, Rh and Ir, derived from measurements, the mean absolute error was 0.33 eV (29% of the mean size) in rev-vdW-DF2, 0.49 (43%) in r²SCAN+rVV10, 0.33 (29%) in optB88-vdW and 0.29 (25%) in RPBE. In rev-vdW-DF2, all of them were too strong. RPBE's error is mostly that of NH₃ and two alkanes, which it binds too weakly or not at all. In rev-vdW-DF2, 7 differences between them of over 0.2 eV (0.61 on average) were 25% off, and 100% had the right sign. So rev-vdW-DF2 missed our pass mark (0.2 eV and 25%, with differences under 50% off and 85% right in sign). Trends between faces are barely tested. No measured case had a halogen, a precursor or a large ligand, or was on Mo or a compound."], "this_network": {"fragments": 29, "steps": {"with a saddle": 27, "with no saddle on their lowest proposed path": 2, "with an estimated top": 2, "dropped, since a fragment of theirs falls apart by itself": 1}, "layers": 5}, "how_steps_are_given": "Each functional's list is the reaction energy and the barrier (electronic, in eV), and log10 of the rate constant per second at 200, 300 and 400 °C. All are for the bare face, and count from reactants that lie apart, so crowding changes them. A rate is the constant times each reactant's coverage, and a landing's is for one site at its dose's pressure. The bonds and the prefactor are rev-vdW-DF2's, and the prefactor goes with the electronic barrier at 300 °C. The lists of fastest steps rank only scissions, chosen transfers and desorption, and not additions or most other reverse steps, which may be faster.", "cycle": {"simulation": "rev-vdW-DF2's at 575 °C", "outcome": "self-limited growth, with solid C favoured", "its last cycle's balance for each W atom, to two figures, without traces but with side reactions, which an endless supply of gas can make huge": "790 WOCl4(g) + 40 CO(g) → W(s) + 40 WCl4(g) + 750 WOCl3(g) + 1.2 WO2Cl2(g) + 40 CO2(g) + 380 Cl2(g) + 5.2 Cl(g)", "doubt": "For its gases to leave at 575 °C, the model's crowding has to weaken their binding: WOCl3's by at least 1.6 eV, Cl2's by at least 2.8 eV, WCl4's by at least 2.1 eV and Cl's by at least 1.6 eV. On a real face they may stay, or react in another way.", "route": "One closed route along that cycle's net flows, for one unit of W. Others run beside it, so its net reaction needn't be the balance. By rev-vdW-DF2's free energies, about 1e-4 Pa of each by-product would stop it, and the model lets none build up.", "net": {"reaction": "WOCl4(g) + CO(g) → W(s) + CO2(g) + 2 Cl2(g)", "electronic energy, and free energy at 200, 300 and 400 °C with each gas at 1 bar, in eV": {"rev-vdW-DF2": [4.0, 3.53, 3.43, 3.33], "r²SCAN+rVV10": [4.31, 3.83, 3.73, 3.63], "optB88-vdW": [4.3, 3.82, 3.72, 3.62], "RPBE": [4.14, 3.67, 3.57, 3.47]}, "agreement": "The functionals agree on the sign at 300 °C, where they differ by up to 0.30 eV, or 8% of its mean size.", "by_other_methods": {"about": "Enthalpy at 298 K, partly from measurement. The gases and the solid's free atoms are in each method, in Gaussians, with rev-vdW-DF2's vibrations. The atoms condense by their elements' measured enthalpies of sublimation (CRC Handbook, 2000), and a compound forms from its elements in rev-vdW-DF2. It has no spin–orbit coupling, whose lowering of a heavy atom would put deposition further downhill. No rate or simulation uses it. Against the tabulated enthalpies of 12 reductions of gaseous halides and oxides by H₂, the mean absolute error was 0.46 eV (20% of the mean size) in ωB97M-V, 0.55 (23%) in ωB97M(2) and 0.35 (15%) in CCSD(T). So ωB97M-V missed our pass mark (0.5 eV and 15%). On the 26 reactions by which the slabs' methods were checked, the mean absolute error was 0.72 eV (21% of the mean size) in ωB97M-V, 0.85 (25%) in ωB97M(2) and 0.32 (9.4%) in CCSD(T). On the 3 that burn ligands, the mean absolute error was 1.68 eV (2.7% of the mean size) in ωB97M-V, 1.68 (2.7%) in ωB97M(2) and 0.32 (2.1%) in CCSD(T) (on the 1 that gave a value). No scored case had Rh or Ir.", "enthalpy_at_25_°C_eV": {"CCSD(T)": 4.15, "ωB97M-V": 3.57, "ωB97M(2)": 4.54}}}, "doses": [{"dose": "WOCl4", "sum": "WOCl4(g) → W(s) + 2 Cl2(g) + O*", "steps": [{"step": "WOCl4(g) → WOCl4*", "rev-vdW-DF2": [-4.74, 0.0, 3.6, 3.6, 3.6], "r²SCAN+rVV10": [-5.32, 0.0, 3.6, 3.6, 3.6], "optB88-vdW": [-4.64, 0.0, 3.6, 3.6, 3.6], "RPBE": [-2.7, 0.0, 3.6, 3.6, 3.6]}, {"step": "WOCl4* → WOCl3* + Cl*, with no saddle by assumption", "note": "Many starts of WOCl4* fell apart as they relaxed on the learned potential PET-MAD, so the simulation lets it split and rejoin with no saddle, beside any path that has one. DFT didn't test that.", "reaction_energy_eV": {"rev-vdW-DF2": -1.22, "r²SCAN+rVV10": -1.28, "optB88-vdW": -1.22, "RPBE": -1.4}}, {"step": "WOCl3* → WOCl2* + Cl*", "note": "In DFT further bonds parted beyond its top.", "rev-vdW-DF2": [-0.37, 0.21, 10.4, 10.8, 11.1], "r²SCAN+rVV10": [-0.51, 0.18, 10.7, 11.1, 11.3], "optB88-vdW": [-0.3, 0.27, 9.8, 10.3, 10.6], "RPBE": [-0.32, 0.49, 7.4, 8.3, 9.0], "bonds_at_the_saddle": "W–Cl 2.77 Å", "log10_prefactor": 12.7}, {"step": "WOCl2* → WCl2* + O*", "note": "Its lowest proposed path had no saddle. Any further barrier is the height of a pose on that path over the lowest one.", "rev-vdW-DF2": [-0.92, 0.34, 8.7, 9.3, 9.7], "r²SCAN+rVV10": [-0.95, 0.29, 9.2, 9.7, 10.1], "optB88-vdW": [-0.89, 0.36, 8.5, 9.1, 9.6], "RPBE": [-0.72, 0.48, 7.1, 8.0, 8.6], "log10_prefactor": 12.3}, {"step": "WCl2* → WCl* + Cl*", "rev-vdW-DF2": [0.08, 0.74, 5.3, 6.7, 7.7], "r²SCAN+rVV10": [-0.05, 0.8, 4.7, 6.2, 7.3], "optB88-vdW": [0.09, 0.75, 5.3, 6.7, 7.7], "RPBE": [-0.1, 0.79, 4.8, 6.3, 7.3], "bonds_at_the_saddle": "W–Cl 3.09 Å", "log10_prefactor": 13.2}, {"step": "WCl* → W* + Cl*", "rev-vdW-DF2": [-0.03, 0.47, 7.5, 8.4, 9.0], "r²SCAN+rVV10": [-0.03, 0.55, 6.6, 7.6, 8.3], "optB88-vdW": [0.03, 0.49, 7.3, 8.2, 8.8], "RPBE": [0.32, 0.77, 4.3, 5.7, 6.7], "bonds_at_the_saddle": "W–Cl 2.92 Å", "log10_prefactor": 12.5}, {"step": "2 Cl* → Cl2(g)", "times": "2", "note": "No minimum was found for Cl2*, whose pieces stand for it.", "rev-vdW-DF2": [5.7, 5.7, -43.9, -33.5, -26.2], "r²SCAN+rVV10": [6.27, 6.27, -50.1, -38.6, -30.5], "optB88-vdW": [5.64, 5.64, -43.4, -33.0, -25.8], "RPBE": [4.76, 4.76, -34.0, -25.3, -19.2], "log10_prefactor": 16.6}, {"step": "W* → W(s)", "reaction_energy_eV": {"rev-vdW-DF2": -1.3, "r²SCAN+rVV10": -1.36, "optB88-vdW": -1.22, "RPBE": -1.2}}]}, {"dose": "CO", "sum": "CO(g) + O* → CO2(g)", "steps": [{"step": "CO(g) → CO*", "rev-vdW-DF2": [-2.05, 0.0, 5.2, 5.1, 5.1], "r²SCAN+rVV10": [-2.33, 0.0, 5.2, 5.1, 5.1], "optB88-vdW": [-1.95, 0.0, 5.2, 5.1, 5.1], "RPBE": [-1.52, 0.0, 5.2, 5.1, 5.1]}, {"step": "CO* + O* → CO2*", "rev-vdW-DF2": [1.52, 1.69, -5.3, -2.2, 0.0], "r²SCAN+rVV10": [1.7, 1.89, -7.4, -3.9, -1.4], "optB88-vdW": [1.53, 1.68, -5.2, -2.1, 0.1], "RPBE": [1.56, 1.71, -5.5, -2.4, -0.1], "bonds_at_the_saddle": "C–O 1.69 Å", "log10_prefactor": 12.7}, {"step": "CO2* → CO2(g)", "rev-vdW-DF2": [1.63, 1.63, -0.7, 2.3, 4.4], "r²SCAN+rVV10": [1.89, 1.89, -3.5, 0.0, 2.4], "optB88-vdW": [1.58, 1.58, -0.2, 2.7, 4.7], "RPBE": [0.7, 0.7, 9.2, 10.4, 11.3], "log10_prefactor": 16.6}]}]}, "competing_reactions": {"fastest_steps_of_each_reactant_and_ligand": {"WOCl4*": [{"step": "WOCl4* → WOCl3* + Cl*", "note": "Its lowest proposed path had no saddle. Any further barrier is the height of a pose on that path over the lowest one.", "rev-vdW-DF2": [-1.22, 0.0, 13.0, 13.1, 13.1], "r²SCAN+rVV10": [-1.28, 0.0, 13.0, 13.1, 13.1], "optB88-vdW": [-1.22, 0.0, 13.0, 13.1, 13.1], "RPBE": [-1.4, 0.0, 13.0, 13.1, 13.1], "log10_prefactor": 13.1}, {"step": "WOCl4* → WCl4* + O*", "rev-vdW-DF2": [-1.08, 0.14, 11.2, 11.5, 11.7], "r²SCAN+rVV10": [-1.16, 0.22, 10.4, 10.8, 11.1], "optB88-vdW": [-1.04, 0.13, 11.3, 11.6, 11.7], "RPBE": [-0.92, 0.09, 11.7, 11.9, 12.0], "bonds_at_the_saddle": "W–O 2.40 Å", "log10_prefactor": 12.7}, {"step": "WOCl4* → WOCl4(g)", "rev-vdW-DF2": [4.74, 4.74, -31.9, -23.3, -17.2], "r²SCAN+rVV10": [5.32, 5.32, -38.1, -28.4, -21.6], "optB88-vdW": [4.64, 4.64, -30.9, -22.4, -16.5], "RPBE": [2.7, 2.7, -10.2, -5.4, -2.0], "log10_prefactor": 18.4}], "CO*": [{"step": "CO* → C* + O*", "rev-vdW-DF2": [-1.85, 0.64, 6.1, 7.2, 8.0], "r²SCAN+rVV10": [-2.06, 0.7, 5.4, 6.7, 7.5], "optB88-vdW": [-1.81, 0.63, 6.1, 7.3, 8.1], "RPBE": [-1.53, 0.83, 4.1, 5.6, 6.6], "bonds_at_the_saddle": "C–O 1.88 Å", "log10_prefactor": 12.8}, {"step": "CO* → CO(g)", "rev-vdW-DF2": [2.05, 2.05, -5.1, -1.4, 1.2], "r²SCAN+rVV10": [2.33, 2.33, -8.1, -3.9, -1.0], "optB88-vdW": [1.95, 1.95, -4.0, -0.5, 1.9], "RPBE": [1.52, 1.52, 0.5, 3.2, 5.1], "log10_prefactor": 16.6}]}, "the_precursor_alone": {"about": "One dose and purge of the precursor on the clean face at 400 °C, in rev-vdW-DF2's simulation.", "gases_given_off_less_taken_up_per_nm2": {"WOCl4(g)": -5.4, "WOCl3(g)": 2.6, "Cl2(g)": 1.2, "WO2Cl2(g)": 0.52, "WCl4(g)": 0.2}, "left_on_each_nm2": {"Cl*": 9.3, "O*": 1.7}, "doubt": "For its gases to leave at 400 °C, the model's crowding has to weaken their binding: WOCl3's by at least 2.3 eV, Cl2's by at least 3.4 eV and WO2Cl2's by at least 1.5 eV. On a real face they may stay, or react in another way.", "one_of_its_routes": "WOCl4(g) → WOCl3(g) + Cl*", "steps": [{"step": "WOCl4(g) → WOCl4*", "values": "as above"}, {"step": "WOCl4* → WOCl3* + Cl*, with no saddle by assumption", "values": "as above"}, {"step": "WOCl3* → WOCl3(g)", "rev-vdW-DF2": [5.07, 5.07, -33.8, -24.6, -18.1], "r²SCAN+rVV10": [5.44, 5.44, -37.8, -27.9, -20.9], "optB88-vdW": [5.01, 5.01, -33.2, -24.1, -17.7], "RPBE": [3.43, 3.43, -16.4, -10.2, -5.9], "log10_prefactor": 20.0}]}, "by_thermodynamics": {"about": "Each reactant's most favourable overall reaction by itself or with the film, whatever its rate, among the calculated solids and this network's gases, by rev-vdW-DF2's free energy at 300 °C.", "WOCl4": "none", "CO": {"reaction": "1.362 W(s) + CO(g) → 0.02128 W17O47(s) + WC(s)", "electronic energy, and free energy at 200, 300 and 400 °C with each gas at 1 bar, in eV": {"rev-vdW-DF2": [-2.87, -1.94, -1.75, -1.57], "r²SCAN+rVV10": [-2.99, -2.07, -1.88, -1.69], "optB88-vdW": [-2.89, -1.96, -1.78, -1.59], "RPBE": [-2.03, -1.1, -0.91, -0.72]}, "agreement": "The functionals agree on the sign at 300 °C, where they differ by up to 0.97 eV, or 61% of its mean size."}}, "decomposition_in_the_gas": {"method": "Single points in Gaussian bases in our DFT code, on PBE0-D3(BJ) structures, for the single steps that a search with the learned potential OrbMol-v2 found likeliest. Saddles have transition-state theory's rates, and bonds that break without one a ceiling, from rejoining at every collision. The rates are for 10 Pa of the vapour in 100 Pa of N2, and are forward ones alone, so less is lost where the products rejoin. Surfaces, chains and routes of several steps aren't counted, and can be far faster. Against 5 measured rates of silanes' and aluminium alkyls' eliminations at high pressure, the rates were off by a mean factor of 18.1 in ωB97M-V, 19.8 in PBE0-D3(BJ) and 86.0 in r²SCAN-D4. As free-energy barriers, in ωB97M-V, 8 differences between them of over 0.2 eV (0.68 on average) were 29% off, and 100% had the right sign. So ωB97M-V missed our pass mark (tenfold, with differences under 50% off and 85% right in sign). No transition metal's rate was checked, nor the slowing at low pressure. These rates aren't in the simulation.", "WOCl4": {"fastest_at_400_°C": "WOCl4 → WOCl3 + Cl", "log10 of a ceiling on the calculated channels' forward rate per second at 200, 300 and 400 °C": {"ωB97M-V": [-11.9, -7.3, -4.2], "PBE0-D3(BJ)": [-13.7, -8.6, -5.3], "r²SCAN-D4": [-15.8, -10.2, -6.5], "ωB97M(2)": [-13.5, -8.5, -5.1], "CCSD(T)": [-12.6, -7.8, -4.6]}}, "CO": {"fastest_at_400_°C": "CO → C + O", "log10 of a ceiling on the calculated channels' forward rate per second at 200, 300 and 400 °C": {"ωB97M-V": [-111.6, -90.9, -76.4], "PBE0-D3(BJ)": [-109.4, -89.1, -74.9], "r²SCAN-D4": [-109.3, -89.1, -74.8], "ωB97M(2)": [-111.2, -90.6, -76.1], "CCSD(T)": [-109.4, -89.2, -74.9]}}}}, "simulated_growth": {"about": "Simulated every 25 °C. Growth is the metal's atoms a nm² in the last cycle, and counts from 0.15. It's unlimited, as in chemical vapour deposition, if it's over 30 or if a dose of the precursor by itself still deposits over a quarter as much after 200 to 1,900 s of it, on the shared steps, which lack any traps or routes that this cycle's add. That deposit may then still be changing, by tenfold or more. What one reactant deposits otherwise is named at about that share, and etching is a net loss of the metal. Such rates assume an endless supply of gas. Self-limited growth needn't be saturated, since the cycle may clear the residues that stop a reactant by itself. A window is where growth is self-limited, the metal's share of the deposit is within 9 at.% of the film's, the precursor doesn't go on depositing with its residues, and no foreign solid is named. One is named only if it's favoured at the end of every dose (in unlimited growth, of the precursor's), among the elements and the incomplete set of compounds, nearly all binary, that were calculated. The face also has to hold over one atom a nm² of each of its foreign elements, even if only in whole ligands, so a solid may be favoured within a window too. Of several, the one that gains most for each of its atoms is named, though another may be more stable. All four functionals put every checked deposition from a halide, a carbonyl or RuO4 too far uphill, by about half of its enthalpy's mean size, so a lack of growth, or etching, may be false even where they agree.", "doubt": "WCl4 leaves as fast as its vapour pressure in the model allows at 75 °C in r²SCAN+rVV10. That rate is an upper bound, and the pressure can be several powers of ten off, so any etching, onset or end of growth there is unsure.", "rev-vdW-DF2": {"outcomes": {"50 °C": "no growth of W", "75 °C": "no growth of W, with solid C favoured", "100 °C": "no growth of W, with solid WCl2 favoured", "125 °C": "no growth of W, with solid C favoured", "150 to 250 °C": "no growth of W, with solid WCl3 favoured", "275 to 550 °C": "no growth of W, with solid C favoured", "575 °C": "self-limited growth, with solid C favoured", "600 to 650 °C": "no growth of W"}, "°C": [100, 150, 200, 250, 300, 350, 400], "W in a cycle": [0, 0, 0, 0, 0, 0, 0], "W from the precursor alone": [0.021, 0, 0, 0, 0, 0, 0], "at_400_°C_where_the_cycles_give_no_growth": {"left_on_each_nm2": {"C2*": 7.0}}}, "r²SCAN+rVV10": {"outcomes": {"50 to 100 °C": "no growth of W", "125 °C": "no growth of W, with solid WCl3 favoured", "150 °C": "no growth of W, with solid WCl4 favoured", "175 to 200 °C": "no growth of W, with solid WCl3 favoured", "225 to 250 °C": "no growth of W, with solid WCl2 favoured", "275 to 600 °C": "no growth of W, with solid C favoured", "625 to 650 °C": "self-limited growth"}, "°C": [100, 150, 200, 250, 300, 350, 400], "W in a cycle": [0, 0, 0, 0, 0, 0, 0], "W from the precursor alone": [0, 0, 0, 0, 0, 0, 0], "at_400_°C_where_the_cycles_give_no_growth": {"left_on_each_nm2": {"C2*": 6.5, "O*": 1.1}}}, "optB88-vdW": {"outcomes": {"50 °C": "no growth of W", "75 °C": "no growth of W, with solid C favoured", "100 °C": "no growth of W", "125 to 175 °C": "no growth of W, with solid WCl4 favoured", "200 to 275 °C": "no growth of W, with solid WCl3 favoured", "300 to 550 °C": "no growth of W, with solid C favoured", "575 to 650 °C": "etching"}, "°C": [100, 150, 200, 250, 300, 350, 400], "W in a cycle": [0, 0, 0, 0, 0, 0, 0], "W from the precursor alone": [0.02, 0, 0, 0, 0, 0, 0], "still_changing_in_the_last_cycle": "500 °C", "at_400_°C_where_the_cycles_give_no_growth": {"left_on_each_nm2": {"C2*": 6.7, "O*": 0.44, "Cl*": 0.18}}}, "RPBE": {"outcomes": {"50 to 300 °C": "no growth of W", "325 to 525 °C": "no growth of W, with solid C favoured", "550 °C": "etching, with solid C favoured", "575 to 625 °C": "etching, with solid WC favoured", "650 °C": "etching"}, "°C": [100, 150, 200, 250, 300, 350, 400], "W in a cycle": [0, 0, 0, 0, 0, -0.012, -0.0086], "W from the precursor alone": [0, 0, 0, 0, 0, -0.009, -0.38], "still_changing_in_the_last_cycle": "400 to 425 and 550 °C", "at_400_°C_where_the_cycles_give_no_growth": {"left_on_each_nm2": {"C2*": 6.0, "O*": 1.6, "Cl*": 0.18}}}, "rev-vdW-DF2, if every adsorbate crowds every other": {"50 °C": "no growth of W", "75 °C": "no growth of W, with solid C favoured", "100 °C": "no growth of W, with solid WCl2 favoured", "125 °C": "no growth of W, with solid C favoured", "150 to 250 °C": "no growth of W, with solid WCl3 favoured", "275 to 550 °C": "no growth of W, with solid C favoured", "575 °C": "self-limited growth, with solid C favoured", "600 to 650 °C": "no growth of W"}, "rev-vdW-DF2, if a metal atom can join or leave the film with one halogen, as at a kink": {"50 to 100 °C": "no growth of W", "125 °C": "no growth of W, with solid WCl2 favoured", "150 °C": "no growth of W, with solid WCl4 favoured", "175 to 250 °C": "no growth of W, with solid WCl3 favoured", "275 to 575 °C": "no growth of W, with solid C favoured", "600 to 650 °C": "etching"}}, "one_simulated_cycle": {"about": "Cycle 31 of rev-vdW-DF2's simulation at 575 °C, on each nm². Only the largest amounts are given.", "doses": [{"dose": "WOCl4", "gases_given_off_less_taken_up": {"WOCl4(g)": -150, "WOCl3(g)": 140, "Cl2(g)": 67, "WCl4(g)": 7.4, "CO(g)": 7.2, "Cl(g)": 0.71, "WO2Cl2(g)": 0.23}, "left_after_its_purge": {"Cl*": 5.9, "O*": 2.2, "C2*": 0.67, "C*": 0.12}}, {"dose": "CO", "gases_given_off_less_taken_up": {"CO(g)": -14, "CO2(g)": 7.3, "Cl2(g)": 2.5, "Cl(g)": 0.26, "WOCl4(g)": 0.016}, "left_after_its_purge": {"C2*": 4.2, "O*": 2.0, "Cl*": 0.6, "C*": 0.3}}]}, "simulated_window_up_to_400_°C": {"rev-vdW-DF2": "none", "r²SCAN+rVV10": "none", "optB88-vdW": "none", "RPBE": "none", "agreement": "No functional has one.", "rev-vdW-DF2, if every adsorbate crowds every other": "none", "rev-vdW-DF2, if a metal atom can join or leave the film with one halogen, as at a kink": "none"}}